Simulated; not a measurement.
{"formula": "C17H17O5P", "space_group": "P2_1", "property": "point defect", "of": {"defect": "Cl on O's site", "site": ["O", "2a", 0.1329, 0.656, 0.6017]}, "method": {"name": "r²SCAN+rVV10 supercell at one k-point, searched from several starting structures in PBEsol, relaxed in VASP, given its energies by single points in our DFT code, corrected for its size, and set against HSE06's band edges", "program": "VASP 6.6.1 for the supercells' structures, with our DFT code for their energies, our DFT code for the band edges and the permittivity, and pydefect 0.10.1 for the correction", "known_error": "Twenty donors' levels were 0.15 eV from measured ones on average, but the seven deeper than 0.1 eV were 0.4 off and the worst 1.4; formation energies were 0.5 eV off for Schottky and Frenkel pairs, nearly all in halides, and a like calculation of neutral oxygen vacancies was 0.8 eV off. All those tests but the oxygen vacancies' had VASP's energies for the supercells, and not our DFT code's. The cells weren't relaxed again in our DFT code, which would usually change the energies only slightly."}, "notes": ["Charges from +1 to −1 were calculated, in a supercell of 160 atoms whose images lie 12.7 Å apart. There, at one mean-value k-point, away from Γ, VASP relaxed eleven defect structures with PBEsol, and then, with r²SCAN+rVV10, the best at each charge that the defect held. A relaxation stops, often at its first step in the second functional, once it is predicted to gain under 4 meV more in the first or 8 meV in the second, and that gain is counted. One that runs out of steps may have up to 50 meV left. The size correction (after Kumagai and Oba) uses a static permittivity of 3.1 to 4.1 by axis. Of three sites it is on the one that is lowest at a charge of +1, by 1.20 and 1.85 eV in PBEsol. Its other charges were started only there, and on another site its levels may differ. Of the five sites that O has, only three were calculated.", "The remaining notes are on the crystal's structure and ground state.", "In a crystal of molecules, the gap in r²SCAN+rVV10 was typically 35 to 45% narrower than by G₀W₀ in our tests."], "caution": "Some of these results are doubtful; see the notes after them.", "structure": {"cell": {"a": 10.508, "b": 7.091, "c": 10.513, "beta": 104.83}, "sites": [["C", "2a", -0.0013, 0, 0.1122], ["C", "2a", 0.0893, 0.4295, 0.2957], ["C", "2a", 0.2426, 0.234, 0.8383], ["C", "2a", 0.2674, 0.0178, 0.4404], ["C", "2a", 0.2665, 0.0518, 0.5701], ["C", "2a", 0.2988, 0.7681, 0.0264], ["C", "2a", 0.3022, 0.2576, 0.9821], ["C", "2a", 0.322, 0.7712, 0.902], ["C", "2a", 0.3322, 0.1409, 0.375], ["C", "2a", 0.3343, 0.2075, 0.6367], ["C", "2a", 0.3419, 0.2371, 0.7754], ["C", "2a", 0.3977, 0.2979, 0.4401], ["C", "2a", 0.4007, 0.3296, 0.5709], ["C", "2a", 0.4026, 0.7598, 0.1407], ["C", "2a", 0.4471, 0.2674, 0.9987], ["C", "2a", 0.4514, 0.7712, 0.8886], ["C", "2a", 0.4701, 0.2602, 0.8736], ["H", "2a", 0.0604, 0.5194, 0.9882], ["H", "2a", 0.0443, 0.5762, 0.8186], ["H", "2a", 0.0723, 0.709, 0.5241], ["H", "2a", 0.0752, 0.2955, 0.3402], ["H", "2a", 0.0983, 0.0504, 0.1208], ["H", "2a", 0.1012, 0.5277, 0.6061], ["H", "2a", 0.1402, 0.5265, 0.3726], ["H", "2a", 0.1441, 0.4105, 0.2217], ["H", "2a", 0.1984, 0.7693, 0.0355], ["H", "2a", 0.2155, 0.8958, 0.3904], ["H", "2a", 0.2169, 0.9543, 0.6207], ["H", "2a", 0.2403, 0.7717, 0.8148], ["H", "2a", 0.3296, 0.1178, 0.2725], ["H", "2a", 0.3825, 0.7506, 0.2366], ["H", "2a", 0.4468, 0.3962, 0.3893], ["H", "2a", 0.4506, 0.4524, 0.6213], ["H", "2a", 0.4706, 0.7724, 0.792], ["P", "2a", 0.0723, 0.2145, 0.7632], ["O", "2a", -0.0053, 0.2998, 0.8603], ["O", "2a", 0.0335, 0.2998, 0.6299], ["O", "2a", 0.0416, -0.0014, 0.7686], ["O", "2a", 0.1329, 0.656, 0.6017], ["O", "2a", 0.2458, 0.2683, 0.0695]], "relaxed_in": "r²SCAN+rVV10", "starting_structure": "a measured one from the Crystallography Open Database"}, "values": {"host_band_gap_eV": 2.85, "stable_charges": [1, 0], "further_charges_may_be_stable": true, "transition_levels": [{"charges": "+1/0", "above_valence_band_eV": null, "below_conduction_band_eV": null}], "formation_energy_with_fermi_level_at_valence_band_top_eV": {"+1": -1.19, "0": null}, "formation_energy_with_fermi_level_in_mid_gap_eV": 0.24, "growth_for_these_energies": {"chemical_potentials_from_elements_at_0_K_eV": {"Cl": -1.5, "O": -2.56}, "in_equilibrium_with": ["the phases into which the crystal would decompose, in its place", "elemental C", "solid CH₄ from the Materials Project", "solid H₂O from the Materials Project", "solid (H₃O)Cl·3H₂O (structure by analogy)"]}}, "ground_state": {"method": "r²SCAN+rVV10", "program": "our DFT code", "energy_above_hull_meV_per_atom": 202, "magnetic_order": "none"}, "notes_on_the_results": {"notes": ["Aligned by the mean electrostatic potential, HSE06's valence-band top lies 0.36 eV below r²SCAN+rVV10's, and its conduction-band bottom 0.38 eV above r²SCAN+rVV10's, whose gap is 2.12 eV with the supercell's settings. Unless it is said below, a deep level stays put while those edges move, so its depth changes by that edge's shift.", "The formation energies and levels are from single points in our DFT code with r²SCAN+rVV10, at the same k-point, on the structures that VASP relaxed: the perfect cell's and the defect's at a charge of +1. The elements' energies are our DFT code's too, as the chemical potentials are. The structures, the spins, the orbitals that decide which states count and the band masses are VASP's. So are r²SCAN's own gap and band edges above.", "The level (+1/0) isn't settled: at a charge of 0, no state was found that holds its electron, but with a calculated band mass of 13 free-electron masses that would be bound too tightly for a hydrogen-like model. It isn't known whether the defect can turn negative.", "At a charge of +1, it has 2 H at 1.79 Å, where O had 2 H at 0.97 Å, and lies 0.3 Å off the site, and 2 H atoms have moved 0.8 Å away from the defect's site.", "By these energies the crystal can't form from H₂ and O₂ at 1000 K and 1 bar (−0.71 eV for H and −1.10 eV for O), so, of the growths that its competing phases allow, the one that needs the least of those gases is taken, whether or not it is the best. These energies put the crystal 202 meV per atom above its competing phases of other formulas, so it is taken as level with them, which narrows the chemical potentials' range or fixes them.", "At a charge of −1 the extra electrons spread widely from each of the search's usual starting structures that settled in PBEsol, whose conduction band lies too low. A DX centre isn't ruled out.", "These further numbers aren't settled. With a calculated band mass of 13 free-electron masses, a hydrogen-like model would bind the electron at a charge of 0 by roughly 14 eV, though it doesn't hold for so tight an orbit.", "These numbers aren't settled, and are only for information. With the Fermi level at the valence-band top, the formation energy came out at 1.41 eV or less at a charge of 0. A bound isn't a run's energy, but that of the next charge with a weakly bound carrier added.", "With the Fermi level less than 1.19 eV above the valence-band top its energy is below zero, so it would form until it had pushed the Fermi level back. No growth is in equilibrium with so unstable a crystal. Its own atoms' chemical potentials are on average 0.20 eV higher than those that are used, and one element's may be many times that, which would shift the formation energies, but not the levels. The supercell's shape and volume were held, and the strain around this Cl reaches its images, so the formation energies may be too high or too low.", "Only the nearest neighbours are listed, so longer bonds may be left out. HSE06 often makes so wide a gap too narrow, by a few tenths of an eV or, in the widest, by over 2 eV, so levels may lie further from one edge or both than is given, and one just inside the true gap may be missed. The edges' error also passes into the formation energies of charged states, and of those with a shallow or localised carrier.", "The remaining notes are on the crystal's structure and ground state.", "Its volume ends 8% smaller than in the measured structure from which it began. The calculation leaves out thermal and zero-point expansion."]}, "run_times": {"this_property": ["Our DFT code, r²SCAN single point, 2 runs (80 atoms): 11 s (18 k-points) and 44 s (54 k-points) on 16 vCPUs.", "Our DFT code, r²SCAN single point with band energies, 3 runs (80 atoms): from 24 s (24 k-points, bands at 4 k-points) to 85 s (18 k-points, bands at 31 k-points) on 16 vCPUs (Intel Xeon), summing to 2.9 min.", "Our DFT code, HSE06 single point with band energies (80 atoms, 18 k-points, bands at 3 k-points): 5.3 min on 32 vCPUs (Intel Xeon).", "Our DFT code, r²SCAN DFPT Γ-point phonons, permittivity and Born charges with their ground state (80 atoms, 24 k-points, further k-points of its own for the field's response): 15 min on 16 vCPUs (Intel Xeon).", "pydefect, finite-size charge corrections, 10 runs: 1 to 2 s each on 4 vCPUs (AMD EPYC), summing to 12 s.", "Our DFT code, r²SCAN+rVV10 single point, 2 runs (160 atoms, 1 k-point): 27 s and 47 s (charged cell) on 4 vCPUs (Intel Xeon).", "Our DFT code, r²SCAN+rVV10 single point with band energies (80 atoms, 24 k-points, bands at 4 k-points): 95 s on 4 vCPUs (Intel Xeon).", "Its runs, timed or not, include those on the perfect crystal, and any on an element, but not those behind its hull of competing phases."]}}